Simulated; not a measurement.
{"formula": "SrGaMoO5", "space_group": "C2/c", "property": "lattice thermal conductivity", "of": {"temperature_K": 300}, "method": {"name": "harmonic phonons by finite displacements in r²SCAN+U", "program": "Our DFT code for the forces and phonopy 4.13 for the interpolation, with our own scripts for the force constants and sums", "known_error": "In our tests of r²SCAN, 11 of 136 crystals with a measured structure had an imaginary mode, and in 7 crystals whose lowest mode was at 20i to 73i cm⁻¹, VASP's lay within 9 cm⁻¹ of it."}, "notes": ["Wavevectors q are in the reciprocal axes of the conventional cell. After ≡ comes the shortest equivalent one.", "The remaining notes are on the crystal's structure and ground state.", "The gap in r²SCAN+U may be too narrow, but a U on Mo or W can also open a gap in a crystal that is really a metal.", "r²SCAN+U can choose the wrong magnetic order, or give one to a crystal that really has none.", "A U can give moments to a compound with one d electron that really has none, as it does the metal SrVO₃, and VO₂, whose ions really pair."], "caution": "Some of these results are doubtful; see the notes after them.", "values": {"conductivity_W_per_m_K": null}, "structure": {"cell": {"a": 6.893, "b": 9.213, "c": 7.486, "beta": 114.72}, "sites": [["Sr", "4e", 0, 0.326, 0.25], ["Ga", "4e", 0, 0.6903, 0.25], ["Mo", "4a", 0, 0, 0], ["O", "4e", 0, 0.0563, 0.25], ["O", "8f", 0.0946, 0.2046, 0.5946], ["O", "8f", 0.2049, 0.4405, 0.9069]], "relaxed_in": "r²SCAN+U (U = 2.7 eV on Mo)", "starting_structure": "a calculated one from the Alexandria database"}, "ground_state": {"method": "r²SCAN+U", "program": "our DFT code", "energy_above_hull_meV_per_atom": 66, "magnetic_order": "antiferromagnetic"}, "notes_on_the_results": {"notes": ["No conductivity was calculated, since the Boltzmann equation needs every phonon to be real.", "There are imaginary modes at 3 of the 6 wavevectors that were calculated. The lowest calculated mode is 243i cm⁻¹ at the zone-boundary point q = (1, 0, 0) ≡ (0, 1, 0). It has 96% of its kinetic energy on O. O moves furthest. So the crystal would distort at 0 K, unless zero-point motion prevents it. Heat can make such a structure stable, which harmonic phonons can't show."]}, "run_times": {"this_property": ["Our DFT code, r²SCAN+U single point, 122 runs (spin-polarised): from 23 s (32 atoms, 64 k-points) to 3.7 min (64 atoms, 32 k-points) on 16 vCPUs, summing to 3.8 h.", "Our DFT code, PBEsol+U single point, 2 runs (32 atoms, 24 k-points, spin-polarised): 23 to 24 s each on 4 vCPUs (Intel Xeon).", "Our DFT code, PBEsol+U single point (32 atoms, 90 k-points, spin-polarised): 23 s on 16 vCPUs (Intel Xeon).", "Our DFT code, PBEsol+U search for the lowest filling of the orbitals (32 atoms, 8 k-points, spin-polarised, light settings): 3.5 min on 4 vCPUs (Intel Xeon).", "Our DFT code, PBEsol+U relaxation (32 atoms, 24 k-points, spin-polarised, 6 steps): 16 s on 16 vCPUs (Intel Xeon).", "Our DFT code, PBEsol+U single point with band energies, 3 runs (32 atoms, 90 k-points, spin-polarised): from 30 s (bands at 10 k-points) to 53 s (bands at 71 k-points) on 16 vCPUs (Intel Xeon), summing to 2.0 min.", "Our DFT code, PBEsol+U DFPT permittivity and Born charges with their ground state (32 atoms, 60 k-points, further k-points of its own for the field's response, spin-polarised): 3.7 min on 16 vCPUs (Intel Xeon).", "phonopy, phonon spectrum and thermal properties from given force constants (16 atoms): 5 s on 4 vCPUs (AMD EPYC).", "phonopy, phonon density of states from given force constants (16 atoms): 3 s on 4 vCPUs (AMD EPYC).", "Together these used 63 vCPU-hours."]}}